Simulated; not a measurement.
{"formula": "CsPdP2O7", "space_group": "C2", "property": "magnetic ground state among collinear orders", "method": {"name": "r²SCAN", "program": "dft", "known_error": "On insulators without a U in our tests, it told rightly whether a magnet has a net moment or is an antiferromagnet in 124 of 135, missed measured ordered moments by 0.4 μB on average, and gave an order to 9 of 22 that really have none. Its competing phases and elements may have used any of our builds. Put on one zero, their energies agreed within 0.13 meV per atom in nine of ten, but about one magnetic run in fifty ended in another state."}, "notes": ["The moments are spins alone, and a site's is that within a sphere whose radius is about 0.4 of its atom's shortest bond.", "A label such as O4 counts that element's sites, in the structure's order."], "caution": "Some of these results are doubtful; see the notes after them.", "structure": {"cell": {"a": 7.245, "b": 8.639, "c": 6.285, "beta": 89.95}, "sites": [["Cs", "2a", 0, 0, 0], ["Pd", "2b", 0, 0.6474, 0.5], ["P", "4c", 0.1932, 0.3217, 0.5747], ["O", "2b", 0, 0.2481, 0.5], ["O", "4c", 0.1566, 0.4872, 0.648], ["O", "4c", 0.173, 0.8122, 0.6165], ["O", "4c", 0.2311, 0.7203, 0.2504]], "relaxed_in": "r²SCAN", "starting_structure": "a calculated one from the Open Quantum Materials Database"}, "values": {"magnetic_order": "antiferromagnetic", "kind_of_order_is_decided_in_this_method": true, "net_moment_μB_per_formula_unit": 0.0, "site_moments_μB": {"Pd": [0.51, -0.51], "O4": [0.11, -0.11]}, "list_of_orders": [{"order": "the ground state's order (spins opposed in all of the Pd–Pd pairs at 5.64 Å and none at 6.28 Å)", "energy_meV_per_magnetic_atom": -3.0}, {"order": "spins opposed in all of the Pd–Pd pairs at 5.64 Å and all at 6.28 Å", "energy_meV_per_magnetic_atom": -3.0}, {"order": "spins opposed in half of the Pd–Pd pairs at 5.64 Å and all at 6.28 Å", "energy_meV_per_magnetic_atom": -1.4}, {"order": "spins opposed in half of the Pd–Pd pairs at 5.64 Å and none at 6.28 Å", "energy_meV_per_magnetic_atom": -1.4}, {"order": "parallel spins", "energy_meV_per_magnetic_atom": 0}]}, "ground_state": {"method": "r²SCAN", "program": "dft", "energy_above_hull_meV_per_atom": 28}, "notes_on_the_results": {"notes": ["By their coarse meshes of k-points, the list's energies can be several meV off.", "Spins are opposed in all of the Pd–Pd pairs at 5.64 Å and in none at 6.28 Å. The spins form alternating (010) layers, 4.3 Å apart.", "This is the lowest state found from 11 collinear starts. The list's distances and energies, per Pd, are from rougher runs with fewer k-points, on the structure relaxed from parallel spins. With the full k-points, and relaxed only where that promised a gain, this state lies 3.0 meV per Pd below parallel spins. Relaxing this order promised next to no gain, so its structure is the one to which the parallel start relaxed. The list leaves out further states, from 0.0 up.", "Without a U, the gap in r²SCAN of a compound with moments on an open d shell can be several times too narrow."]}}